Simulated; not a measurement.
{"formula": "SrMg2Bi2", "space_group": "C2/m", "property": "effective masses", "method": {"name": "r²SCAN+rVV10 without spin–orbit coupling or phonons, as the bare bands' conductivity masses, averaged over each edge's carriers at 300 K", "program": "The DFT code and BoltzTraP2 26.3.1", "known_error": "Our tests don't cover masses that fail their checks, or that are from a gap under 0.1 eV."}, "notes": ["The remaining notes are on the crystal's structure and ground state.", "Without spin–orbit coupling, the gap in r²SCAN+rVV10 of a compound of Pb, Bi or Po can be far wider than the real one, as it is in PbTe and Bi₂Te₃.", "With spin–orbit coupling a gap in r²SCAN+rVV10 is usually too narrow, so it needn't be nearer the real one than the gap without."], "caution": "Some of these results are doubtful; see the notes after them.", "values": {"electron_mass_mₑ": null, "hole_mass_mₑ": null}, "structure": {"cell": {"a": 6.994, "b": 6.152, "c": 7.582, "beta": 105.36}, "sites": [["Sr", "2a", 0, 0, 0], ["Mg", "4h", 0, 0.246, 0.5], ["Bi", "4i", 0.3297, 0, 0.7481]], "relaxed_in": "r²SCAN+rVV10", "starting_structure": "a calculated one from the Alexandria database"}, "ground_state": {"method": "r²SCAN+rVV10", "program": "dft", "energy_above_hull_meV_per_atom": 89, "magnetic_order": "none"}, "notes_on_the_results": {"notes": ["Carrier masses, by BoltzTraP2 on the DFT code's bands in r²SCAN+rVV10 without spin–orbit coupling, whose gap is 0.37 eV. They are averaged over the carriers in all of a band edge's valleys at 300 K, with one relaxation time. Below, k is in the reciprocal axes of the conventional cell. The figures in these notes are only a guide, and aren't given as values.", "Electrons, whose edge lies at the zone-boundary point k = (1, 0, 0): 0.16 mₑ at 6° from [101], 0.53 along b and 0.64 at 11° from [10−1], with a harmonic mean of 0.31. Their density-of-states mass, with all bands and valleys, is 0.37 mₑ. At the edge's own wavevector, the next band lies 1.37 eV higher. Among the states within 0.1 eV of the edge, that vertical distance falls to about 1.08 eV.", "Holes, whose edge lies at a point near k = (0.13, 0, −0.11): 0.085 mₑ at 7° from [101], 0.93 along b and 1.76 at 12° from [10−1], with a harmonic mean of 0.22. Their band comes within 0.02 eV of that edge at Γ. Their density-of-states mass, with all bands and valleys, is 0.72 mₑ. At the edge's own wavevector, the next band lies 0.84 eV lower. Among the states within 0.1 eV of the edge, that vertical distance falls to about 0.54 eV.", "The interpolation failed our checks on a uniform k-mesh of 360 points, so these masses are from one of 2,800, with any finer points near the band edges.", "These masses aren't settled, since they fail our usual checks: an interpolated band edge lies 19 meV from the calculated one.", "The remaining notes are on the crystal's structure and ground state.", "The crystal lies 89 meV per atom above another structure of this formula, one from the Materials Project in space group P-3m1."]}, "run_times": {"this_property": ["r²SCAN+rVV10 single point with band energies, 4 runs (5 atoms, 147 k-points): from 8 s (bands at 1 k-point) to 20 s (bands at 101 k-points) on 4 vCPUs (Intel Xeon), summing to 52 s.", "r²SCAN+rVV10 single point with band energies, 17 runs (5 atoms, 147 k-points): from 3 s (bands at 320 k-points) to 41 s (bands at 2,130 k-points) on 16 vCPUs, summing to 3.1 min.", "BoltzTraP2, band interpolation and Boltzmann transport (5 atoms, 2 bands, 626 irreducible k-points): 6 s on 4 vCPUs (Intel Xeon).", "BoltzTraP2, band interpolation and Boltzmann transport, 2 runs (5 atoms, 2 bands): 40 s (1,774 irreducible k-points) and 3.1 min (4,845 irreducible k-points) on 32 vCPUs (AMD EPYC).", "Together these used 2.9 vCPU-hours."]}}